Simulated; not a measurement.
{"formula": "TiCoPt2", "space_group": "P4/mmm", "property": "magnetic ground state among collinear orders", "method": {"name": "r²SCAN", "program": "dft", "known_error": "On metals of V to Ni other than oxides and halides in our tests, it told rightly whether a magnet has a net moment or is an antiferromagnet in 82 of 96, made strong magnets' net moments 14% too large on average, and gave moments to 13 of 22 that have no magnetic order. Its competing phases and elements may have used any of our builds. Put on one zero, their energies agreed within 0.13 meV per atom in nine of ten, but about one magnetic run in fifty ended in another state."}, "notes": ["The moments are spins alone, and a site's is that within a sphere whose radius is about 0.4 of its atom's shortest bond.", "The values with spin–orbit coupling rest on a further run, with no atom moved and the spins started along c. All the others leave it out.", "Plain r²SCAN's moments in the antiferromagnetic metals that we tested were about right where the measured ones are large, but 1 to 2 μB too high where those are about 2 μB or less. Plain r²SCAN also gives moments, small or large, to many metals that have no magnetic order."], "caution": "Some of these results are doubtful; see the notes after them.", "structure": {"cell": {"a": 3.852, "c": 3.782}, "sites": [["Ti", "1a", 0, 0, 0], ["Co", "1c", 0.5, 0.5, 0], ["Pt", "2e", 0, 0.5, 0.5]], "relaxed_in": "r²SCAN", "starting_structure": "a calculated one from the Alexandria database"}, "values": {"magnetic_order": "antiferromagnetic", "kind_of_order_is_decided_in_this_method": true, "net_moment_μB_per_formula_unit": 0.0, "site_moments_μB": {"Ti": [0.08, -0.08], "Co": [1.75, -1.75]}, "with_spin_orbit": {"sizes_of_spin_moments_μB": {"Co": 1.73}}, "without_it_on_the_same_k_points": {"sizes_of_spin_moments_μB": {"Co": 1.74}}, "list_of_orders": [{"order": "the ground state's order (spins opposed in all of the Co–Co pairs at 3.80 Å and none at 3.84 Å)", "energy_meV_per_magnetic_atom": -62}, {"order": "parallel spins", "energy_meV_per_magnetic_atom": 0}, {"order": "spins opposed in all of the Co–Co pairs at 3.80 Å and half at 3.84 Å", "energy_meV_per_magnetic_atom": 29}, {"order": "spins opposed in none of the Co–Co pairs at 3.80 Å and all at 3.84 Å", "energy_meV_per_magnetic_atom": 41}]}, "ground_state": {"method": "r²SCAN", "program": "dft", "energy_above_hull_meV_per_atom": 0}, "notes_on_the_results": {"notes": ["By their coarse meshes of k-points, the list's energies can be several meV off.", "Spins are opposed in all of the Co–Co pairs at 3.78 Å and in none at 3.85 Å. The spins form alternating (001) layers, 3.8 Å apart.", "This is the lowest state found from eight collinear starts. The list's distances and energies, per Co, are from rougher runs with fewer k-points, on the structure relaxed from parallel spins. With the two compared states relaxed and with the full k-points, this state lies 66 meV per Co below parallel spins. The list leaves out further states, from +55 up."]}}